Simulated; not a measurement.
{"formula": "BaSrGeO4", "space_group": "P2_1/m", "property": "band gap", "method": {"name": "HSE06, without phonons or spin–orbit coupling, but for the values that name the coupling", "program": "dft", "known_error": "In our tests on crystals other than halides to which it gave 4 to 6 eV, HSE06 missed 14 measured band gaps by 0.4 eV on average, nearly always too narrow, and 28 edges of absorption by as much, either way."}, "caution": "The crystal's structure or ground state is in some doubt; see the notes after the results.", "structure": {"cell": {"a": 5.833, "b": 5.937, "c": 7.264, "beta": 109}, "sites": [["Ba", "2e", 0.203, 0.25, 0.427], ["Sr", "2e", 0.3057, 0.25, 0.9656], ["Ge", "2e", 0.7445, 0.25, 0.8094], ["O", "2e", 0.9167, 0.25, 0.0578], ["O", "2e", 0.9354, 0.25, 0.6645], ["O", "4f", 0.4571, 0.5188, 0.2414]], "relaxed_in": "r²SCAN", "starting_structure": "a calculated one from the Alexandria database"}, "values": {"band_gap_eV": 5.49, "gap_type": "direct", "valence_top_at": "Γ", "conduction_bottom_at": "Γ", "least_direct_gap_eV": 5.49, "band_gap_with_spin_orbit_eV": 5.5}, "ground_state": {"method": "r²SCAN", "program": "dft", "energy_above_hull_meV_per_atom": 62, "band_gap_eV": 4.51, "magnetic_order": "none"}, "notes_on_the_results": {"notes": ["The gap with spin–orbit coupling is HSE06's, plus the 0.01 eV that the coupling adds to the gap in r²SCAN on this structure.", "The remaining notes are on the crystal's structure and ground state.", "The crystal lies 62 meV per atom above another structure of this formula, one built by analogy with a form of SrPbGeO₄, in space group P2_12_12_1."]}, "run_times": {"this_property": ["HSE06 single point with band energies (14 atoms, 24 k-points, bands at 5 k-points): 15 s on 16 vCPUs (AMD EPYC).", "r²SCAN+SOC single point with band energies (14 atoms, 40 k-points, with a search for the band edges over many further k-points): 12 s on 16 vCPUs (AMD EPYC).", "Together these used 7.2 vCPU-minutes.", "Of these, the runs added for a study of the band edges with spin–orbit coupling (methods run: r²SCAN+SOC) used 3.2 vCPU-minutes.", "A calculation may also rest on runs that weren't added for it."]}}